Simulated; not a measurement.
{"formula": "Sb", "space_group": "Pmma", "property": "electric field gradients and quadrupole couplings", "method": {"name": "r²SCAN+rVV10", "program": "dft", "known_error": "In our tests on 74 crystals, 83 quadrupole couplings of various elements lay typically 10% from the measured ones, and within 25% four times in five, though small ones can be far off."}, "notes": ["The gradients are for atoms at rest. Vzz is the tensor's principal value of largest size. A coupling is the size of eQVzz/h, for the isotope's tabulated quadrupole moment Q (Stone, IAEA, INDC(NDS)-0833, 2021). A site's number counts its element's sites in the structure's order.", "Spin–orbit coupling is left out, which can move the gradients at and beside Sb. In our tests it moved some heavy elements' by next to nothing, and Bi's in Bi₂Se₃ by over half."], "caution": "Some of these results are doubtful; see the notes after them.", "values": {"sites": {"Sb1": {"Vzz_1e21_V_per_m2": -2.51, "asymmetry": 0.45, "Vzz_axis": "along c", "isotope": "121Sb", "quadrupole_coupling_size_MHz": 32.9, "highest_NQR_line_MHz": 9.52}, "Sb2": {"Vzz_1e21_V_per_m2": -2.56, "asymmetry": 0.06, "Vzz_axis": "at 51° to its shortest bond (to Sb)", "isotope": "121Sb", "quadrupole_coupling_size_MHz": 33.7, "highest_NQR_line_MHz": 10.1}}}, "structure": {"cell": {"a": 4.326, "b": 9.251, "c": 4.473}, "sites": [["Sb", "2e", 0.25, 0, 0.2196], ["Sb", "4k", 0.25, 0.3302, 0.2781]], "relaxed_in": "r²SCAN+rVV10", "starting_structure": "a calculated one from the Alexandria database"}, "ground_state": {"method": "r²SCAN+rVV10", "program": "dft", "energy_above_hull_meV_per_atom": 39, "magnetic_order": "none"}, "notes_on_the_results": {"notes": ["At Sb1, a coarser mesh of k-points changes the gradient by 9%.", "At Sb2, a coarser mesh of k-points changes the gradient by 6%.", "By Löwdin's projections, Sb1's p orbital along the axis of Vzz holds 1.09 electrons, and the two across it 1.05 each on average; Sb2's p orbital along the axis of Vzz holds 1.08 electrons, and the two across it 1.05 each on average. These counts move charge from anions to cations, so they compare only between sites with like neighbours, and to about 0.03 electron. In our tests an imbalance of under 0.2 electron followed the gradient poorly.", "The remaining notes are on the crystal's structure and ground state.", "The crystal's relaxation began in space group Pmmn with 12 atoms in the primitive cell, and ended within 0.03 Å of the higher symmetry of space group Pmma.", "Another structure of this formula, a measured one (COD 9009655) in space group R-3m, whose strongest bonds, judged by their lengths, form layers, lies 38 meV per atom below the crystal."]}, "run_times": {"this_property": ["r²SCAN+rVV10 single point with electric field gradients, 2 runs (6 atoms): 8 s (1,000 k-points) and 13 s (2,184 k-points) on 16 vCPUs (AMD EPYC).", "r²SCAN+rVV10 single point (6 atoms, 504 k-points): 25 s on 4 vCPUs (AMD EPYC).", "Together these used 7.3 vCPU-minutes."]}}